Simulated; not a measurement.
{"material": "amorphous Y₀.₉Al₀.₁O₁.₅ on Si", "family": "amorphous insulators on silicon, germanium and other cubic channels", "design": {"channel": "Si", "host": "Y", "guest": "Al", "share": 0.1, "nitrogen": 0}, "what": "one periodic stack of partly crystallised Y₀.₉Al₀.₁O₁.₅ and Si(001), with two interfaces", "formula": "Al4Y40O82Si88", "method": "A stack is periodic, with two abrupt interfaces on Si(001), and has no native oxide, interlayer, hydrogen or fixed charge. The insulator has just enough extra anions to take the electrons of the faces' cut bonds. The insulator was melted and quenched between the faces by the learned potential PET-MAD, with every mass set to 25 u, under restraints that keep the channel whole, its back bonds free of anions, the anions apart and the film unpolarised. Then r²SCAN relaxed it for up to about eight steps at one k-point, with the channel's inner planes held, and lined up the two sides by the potentials at their atoms. The insulator's edges are medians over 6 cells of the glass alone, which PET-MAD quenched and r²SCAN relaxed. They are from PBE0 with 1/ε∞ of exact exchange, in one snapshot of PET-MAD's zero-point and 300 K vibrations. The channel's edges are HSE06's at r²SCAN's lattice, with the valence edge raised as spin–orbit coupling raises r²SCAN's. The code is our DFT code, but for the channel's lattice and spin–orbit shift and the glass's ε∞, which are VASP's.", "check_against_measurements": {"summary": "This method failed its check, against internal photoemission from one group on 12 channels and photoemission from seven groups on silicon. Between channels, a change in the insulator's conduction edge over the channel's valence edge was 0.68 eV off (root mean square), where 0.5 was allowed and predicting no change gives 0.70. A change of insulator was 0.69 eV off for electrons, against 0.64, and 0.87 for holes, against 0.92. Without silica, both were about twice as far off as predicting no change. Against internal photoemission, the conduction edges of insulators other than silica lay 0.5 eV too low on silicon, on average, and 0.5 eV too high on germanium. Barriers for holes were 0.7 eV too high on average, and Al₂O₃'s and HfO₂'s on silicon 0.9 to 2.3 eV too high. Nine of the alloy channels weren't compared, SiGe among them. The channel's gap, which the barrier for electrons subtracts, is unchecked, as are the density, the permittivity and the bonds.", "properties": {}}, "caveats": ["The potential feels no long-range field, and it sets where the ions near the interface end up, and so the interface's dipole. Melting eight pairs again in r²SCAN moved their mean barriers by up to 0.7 eV, and the standard errors leave that out.", "A stack has a gap if r²SCAN gives it over 0.3 eV at its one k-point. The others are averaged in, and the mean is unsound if they are the majority.", "By our own rule, a cell is partly crystallised if its cations' strongest Bragg peak is over half a perfect crystal's. Glassy ones have 0.15 to 0.4 of it, and some lie between.", "The hybrid's gaps of these glasses can miss those of real films by about 2 eV either way. Silica's is 9.9 eV against a measured 8.9 (Afanas'ev and Stesmans, 2000)."], "against_photoemission": "This very pair wasn't compared. In the check's Y₂O₃ on Si, the insulator's conduction edge over the channel's valence edge is 0.13 eV below the median of 2 series of measurements (whose values span 0.4 eV), and the barrier for holes is 0.14 eV below the median of 2 series of measurements (whose values span 0.8 eV). This design may miss by another amount.", "this_stack": {"electron_barrier_ev": 1.594, "hole_barrier_ev": 3.133, "r2scan_gap_at_one_k_point_ev": 0.793}, "mean_of_all_stacks": {"electron_barrier_ev": 1.835, "hole_barrier_ev": 2.892, "percent_with_a_gap": 100.0}, "partly_crystallised": true, "strongest_bragg_peak_of_the_cations": 0.574, "mean_atom_of_the_channel_faces": {"bonds_to_insulator_anions": 2.062, "bonds_to_insulator_cations": 0.0, "bonds_along_the_face": 0.0, "share_with_under_four_bonds": 0.0}, "largest_force_left_ev_angstrom": 0.085, "quench_ps": 13.8, "structure_from_learned_potential": {"lattice_angstrom": [[10.88, 0.0, 0.0], [0.0, 10.88, 0.0], [0.0, 0.0, 31.047]], "sites_fractional": [["Si", 0.0343, 0.0189, 0.4434], ["Si", 0.2266, 0.2443, 0.442], ["Si", 0.9782, 0.4581, 0.4427], ["Si", 0.2679, 0.7704, 0.4426], ["Si", 0.4345, 0.0119, 0.4595], ["Si", 0.7781, 0.2464, 0.4384], ["Si", 0.5311, 0.513, 0.4404], ["Si", 0.7326, 0.7242, 0.4314], ["Si", 0.1209, 0.372, 0.3946], ["Si", 0.3723, 0.1274, 0.3985], ["Si", 0.1309, 0.8754, 0.3966], ["Si", 0.3828, 0.6275, 0.3985], ["Si", 0.6332, 0.366, 0.3971], ["Si", 0.8884, 0.115, 0.3944], ["Si", 0.6182, 0.8775, 0.3959], ["Si", 0.8808, 0.6099, 0.3953], ["Si", 0.0004, 0.2483, 0.3496], ["Si", 0.2523, 0.0018, 0.3516], ["Si", 0.0012, 0.7484, 0.3526], ["Si", 0.2514, 0.5031, 0.3533], ["Si", 0.5003, 0.248, 0.3528], ["Si", 0.7497, 0.9955, 0.3518], ["Si", 0.5023, 0.7512, 0.3511], ["Si", 0.7496, 0.4951, 0.3507], ["Si", 0.125, 0.125, 0.3066], ["Si", 0.375, 0.375, 0.3066], ["Si", 0.125, 0.625, 0.3066], ["Si", 0.375, 0.875, 0.3066], ["Si", 0.625, 0.125, 0.3066], ["Si", 0.875, 0.375, 0.3066], ["Si", 0.625, 0.625, 0.3066], ["Si", 0.875, 0.875, 0.3066], ["Si", 0.0, 0.0, 0.2628], ["Si", 0.25, 0.25, 0.2628], ["Si", 0.0, 0.5, 0.2628], ["Si", 0.25, 0.75, 0.2628], ["Si", 0.5, 0.0, 0.2628], ["Si", 0.75, 0.25, 0.2628], ["Si", 0.5, 0.5, 0.2628], ["Si", 0.75, 0.75, 0.2628], ["Si", 0.125, 0.375, 0.219], ["Si", 0.375, 0.125, 0.219], ["Si", 0.125, 0.875, 0.219], ["Si", 0.375, 0.625, 0.219], ["Si", 0.625, 0.375, 0.219], ["Si", 0.875, 0.125, 0.219], ["Si", 0.625, 0.875, 0.219], ["Si", 0.875, 0.625, 0.219], ["Si", 0.0, 0.25, 0.1752], ["Si", 0.25, 0.0, 0.1752], ["Si", 0.0, 0.75, 0.1752], ["Si", 0.25, 0.5, 0.1752], ["Si", 0.5, 0.25, 0.1752], ["Si", 0.75, 0.0, 0.1752], ["Si", 0.5, 0.75, 0.1752], ["Si", 0.75, 0.5, 0.1752], ["Si", 0.125, 0.125, 0.1314], ["Si", 0.375, 0.375, 0.1314], ["Si", 0.125, 0.625, 0.1314], ["Si", 0.375, 0.875, 0.1314], ["Si", 0.625, 0.125, 0.1314], ["Si", 0.875, 0.375, 0.1314], ["Si", 0.625, 0.625, 0.1314], ["Si", 0.875, 0.875, 0.1314], ["Si", 0.9968, 0.0018, 0.0857], ["Si", 0.2538, 0.2497, 0.0873], ["Si", 0.0035, 0.494, 0.0882], ["Si", 0.246, 0.7582, 0.0865], ["Si", 0.503, 0.9951, 0.0866], ["Si", 0.7499, 0.2539, 0.0853], ["Si", 0.4983, 0.498, 0.0868], ["Si", 0.7469, 0.7542, 0.0875], ["Si", 0.1328, 0.3749, 0.0421], ["Si", 0.3753, 0.1192, 0.0443], ["Si", 0.1191, 0.8796, 0.0392], ["Si", 0.3803, 0.6365, 0.0453], ["Si", 0.616, 0.3717, 0.0398], ["Si", 0.8789, 0.1325, 0.0403], ["Si", 0.6299, 0.8783, 0.0391], ["Si", 0.8699, 0.6179, 0.0487], ["Si", 0.0304, 0.2327, 0.9954], ["Si", 0.2368, 0.021, 0.9968], ["Si", 0.0039, 0.7224, 0.004], ["Si", 0.2379, 0.5344, 0.0036], ["Si", 0.5138, 0.2148, 0.9964], ["Si", 0.7414, 0.0242, 0.9952], ["Si", 0.5209, 0.7301, 0.9965], ["Si", 0.7285, 0.5211, 0.0018], ["O", 0.6187, 0.9425, 0.89], ["Y", 0.2474, 0.2001, 0.5444], ["O", 0.5104, 0.6764, 0.6771], ["O", 0.7796, 0.2027, 0.8734], ["Y", 0.9895, 0.7076, 0.5022], ["Y", 0.6733, 0.1521, 0.6942], ["Y", 0.358, 0.0811, 0.7559], ["O", 0.8752, 0.4424, 0.8745], ["Y", 0.6692, 0.8353, 0.7841], ["O", 0.4111, 0.8357, 0.6153], ["O", 0.1323, 0.1293, 0.4577], ["Y", 0.7575, 0.9548, 0.5009], ["O", 0.8221, 0.7825, 0.8789], ["Y", 0.1134, 0.5455, 0.8324], ["O", 0.8032, 0.7681, 0.476], ["O", 0.1139, 0.1324, 0.7411], ["Y", 0.9132, 0.3636, 0.5434], ["Al", 0.9117, 0.9143, 0.6764], ["Y", 0.6464, 0.6278, 0.5333], ["Y", 0.4243, 0.6358, 0.6121], ["O", 0.7641, 0.7115, 0.7421], ["O", 0.4686, 0.7599, 0.9482], ["O", 0.4692, 0.1307, 0.84], ["O", 0.319, 0.0373, 0.6871], ["O", 0.3068, 0.265, 0.7839], ["O", 0.2488, 0.0093, 0.5641], ["O", 0.986, 0.4462, 0.6075], ["O", 0.1426, 0.1355, 0.9826], ["Y", 0.993, 0.2628, 0.8704], ["Y", 0.1873, 0.4047, 0.6334], ["O", 0.8515, 0.5952, 0.5462], ["O", 0.9816, 0.9513, 0.4871], ["O", 0.682, 0.4416, 0.6951], ["O", 0.9927, 0.0883, 0.8349], ["O", 0.4351, 0.6758, 0.5405], ["O", 0.2723, 0.5132, 0.5819], ["O", 0.2356, 0.2177, 0.6219], ["Y", 0.6555, 0.182, 0.809], ["O", 0.0275, 0.5028, 0.49], ["O", 0.5447, 0.0458, 0.5725], ["O", 0.8195, 0.8035, 0.6455], ["O", 0.5585, 0.9781, 0.4868], ["O", 0.0787, 0.6663, 0.8928], ["O", 0.2947, 0.5163, 0.9553], ["Y", 0.031, 0.9933, 0.5663], ["O", 0.4509, 0.2398, 0.9493], ["Y", 0.4507, 0.0237, 0.904], ["Y", 0.8866, 0.3815, 0.6687], ["Y", 0.9823, 0.5066, 0.9319], ["O", 0.3123, 0.4793, 0.6863], ["O", 0.0435, 0.2069, 0.5508], ["O", 0.4962, 0.9115, 0.7582], ["O", 0.507, 0.2624, 0.6614], ["O", 0.6357, 0.6209, 0.4542], ["Y", 0.5654, 0.1936, 0.5232], ["O", 0.0689, 0.3156, 0.6848], ["O", 0.9324, 0.7221, 0.9578], ["O", 0.765, 0.2518, 0.6409], ["Y", 0.4207, 0.8899, 0.5464], ["Y", 0.7017, 0.6394, 0.6817], ["O", 0.2, 0.6939, 0.4815], ["O", 0.3834, 0.113, 0.4952], ["O", 0.9425, 0.6023, 0.8001], ["O", 0.9138, 0.5831, 0.6785], ["Y", 0.365, 0.7987, 0.8017], ["O", 0.8161, 0.2454, 0.7628], ["O", 0.6134, 0.561, 0.6019], ["Y", 0.2832, 0.337, 0.9216], ["Y", 0.4201, 0.1132, 0.6256], ["Al", 0.3499, 0.2391, 0.8374], ["Y", 0.6972, 0.3821, 0.8985], ["O", 0.4902, 0.4674, 0.4881], ["O", 0.7144, 0.3279, 0.5495], ["O", 0.0136, 0.9825, 0.6384], ["O", 0.303, 0.6341, 0.8461], ["O", 0.2521, 0.9594, 0.796], ["O", 0.3066, 0.971, 0.9552], ["Y", 0.4974, 0.3862, 0.718], ["Y", 0.9346, 0.6537, 0.6059], ["O", 0.5752, 0.0003, 0.6628], ["O", 0.3507, 0.8818, 0.4666], ["O", 0.6492, 0.3881, 0.8241], ["O", 0.3322, 0.8767, 0.8741], ["O", 0.6247, 0.1179, 0.9829], ["Y", 0.14, 0.3296, 0.7523], ["Y", 0.8356, 0.4332, 0.8003], ["O", 0.0301, 0.7786, 0.5639], ["O", 0.3072, 0.7425, 0.7336], ["O", 0.2553, 0.3303, 0.4843], ["O", 0.8747, 0.3528, 0.4597], ["Y", 0.8201, 0.9979, 0.8807], ["O", 0.635, 0.6324, 0.9861], ["Y", 0.9322, 0.066, 0.7652], ["O", 0.7297, 0.1602, 0.4774], ["Y", 0.976, 0.6797, 0.7379], ["O", 0.6481, 0.8183, 0.5498], ["O", 0.1147, 0.6196, 0.9901], ["O", 0.5556, 0.7284, 0.8282], ["Y", 0.2864, 0.7143, 0.9102], ["O", 0.4285, 0.5265, 0.7636], ["O", 0.2375, 0.1777, 0.8753], ["Y", 0.6339, 0.7404, 0.8967], ["Y", 0.6146, 0.3574, 0.6095], ["O", 0.1226, 0.4188, 0.8898], ["O", 0.4474, 0.2735, 0.5718], ["O", 0.1582, 0.5431, 0.7571], ["Y", 0.488, 0.5239, 0.8324], ["O", 0.0251, 0.9218, 0.8993], ["O", 0.8274, 0.0018, 0.5624], ["O", 0.7612, 0.001, 0.805], ["O", 0.8106, 0.9833, 0.9529], ["Al", 0.9643, 0.778, 0.905], ["Y", 0.4318, 0.8557, 0.6886], ["Y", 0.6881, 0.932, 0.6054], ["O", 0.5881, 0.5459, 0.8933], ["Al", 0.3026, 0.5824, 0.7322], ["O", 0.7918, 0.4642, 0.959], ["Y", 0.1623, 0.9971, 0.8567], ["Y", 0.1339, 0.1095, 0.6718], ["O", 0.3867, 0.3737, 0.8647], ["Y", 0.307, 0.5325, 0.5136], ["O", 0.5426, 0.2027, 0.7487], ["O", 0.0272, 0.3587, 0.8084], ["O", 0.998, 0.2972, 0.9495], ["O", 0.992, 0.8695, 0.7235], ["O", 0.8285, 0.0317, 0.702]]}, "structure_after_r2scan": {"lattice_angstrom": [[10.88, 0.0, 0.0], [0.0, 10.88, 0.0], [0.0, 0.0, 31.047]], "sites_fractional": [["Si", 0.0297, 0.0251, 0.4426], ["Si", 0.2226, 0.2494, 0.441], ["Si", 0.9736, 0.464, 0.4415], ["Si", 0.2651, 0.7751, 0.4418], ["Si", 0.4296, 0.017, 0.4586], ["Si", 0.774, 0.2519, 0.4374], ["Si", 0.5272, 0.5204, 0.4397], ["Si", 0.7292, 0.7305, 0.4301], ["Si", 0.1169, 0.3762, 0.3939], ["Si", 0.3684, 0.1333, 0.3986], ["Si", 0.1278, 0.8799, 0.3964], ["Si", 0.3799, 0.632, 0.3978], ["Si", 0.6289, 0.371, 0.397], ["Si", 0.8837, 0.1189, 0.3938], ["Si", 0.6128, 0.8845, 0.3963], ["Si", 0.8771, 0.615, 0.395], ["Si", 0.9998, 0.2488, 0.3492], ["Si", 0.2526, 0.0035, 0.3515], ["Si", 0.0013, 0.7497, 0.3523], ["Si", 0.2509, 0.5042, 0.3528], ["Si", 0.4999, 0.2488, 0.3526], ["Si", 0.7487, 0.9949, 0.3514], ["Si", 0.5038, 0.7527, 0.3507], ["Si", 0.7492, 0.4958, 0.3503], ["Si", 0.125, 0.125, 0.3066], ["Si", 0.375, 0.375, 0.3066], ["Si", 0.125, 0.625, 0.3066], ["Si", 0.375, 0.875, 0.3066], ["Si", 0.625, 0.125, 0.3066], ["Si", 0.875, 0.375, 0.3066], ["Si", 0.625, 0.625, 0.3066], ["Si", 0.875, 0.875, 0.3066], ["Si", 0.0, 0.0, 0.2628], ["Si", 0.25, 0.25, 0.2628], ["Si", 0.0, 0.5, 0.2628], ["Si", 0.25, 0.75, 0.2628], ["Si", 0.5, 0.0, 0.2628], ["Si", 0.75, 0.25, 0.2628], ["Si", 0.5, 0.5, 0.2628], ["Si", 0.75, 0.75, 0.2628], ["Si", 0.125, 0.375, 0.219], ["Si", 0.375, 0.125, 0.219], ["Si", 0.125, 0.875, 0.219], ["Si", 0.375, 0.625, 0.219], ["Si", 0.625, 0.375, 0.219], ["Si", 0.875, 0.125, 0.219], ["Si", 0.625, 0.875, 0.219], ["Si", 0.875, 0.625, 0.219], ["Si", 0.0, 0.25, 0.1752], ["Si", 0.25, 0.0, 0.1752], ["Si", 0.0, 0.75, 0.1752], ["Si", 0.25, 0.5, 0.1752], ["Si", 0.5, 0.25, 0.1752], ["Si", 0.75, 0.0, 0.1752], ["Si", 0.5, 0.75, 0.1752], ["Si", 0.75, 0.5, 0.1752], ["Si", 0.125, 0.125, 0.1314], ["Si", 0.375, 0.375, 0.1314], ["Si", 0.125, 0.625, 0.1314], ["Si", 0.375, 0.875, 0.1314], ["Si", 0.625, 0.125, 0.1314], ["Si", 0.875, 0.375, 0.1314], ["Si", 0.625, 0.625, 0.1314], ["Si", 0.875, 0.875, 0.1314], ["Si", 0.995, 0.0034, 0.0856], ["Si", 0.2518, 0.2512, 0.0872], ["Si", 0.0015, 0.4961, 0.088], ["Si", 0.2447, 0.7591, 0.0866], ["Si", 0.5014, 0.9966, 0.0866], ["Si", 0.7486, 0.2543, 0.0851], ["Si", 0.4964, 0.4995, 0.0868], ["Si", 0.7451, 0.7552, 0.0873], ["Si", 0.1298, 0.3765, 0.0416], ["Si", 0.3722, 0.1201, 0.0442], ["Si", 0.1171, 0.8807, 0.0391], ["Si", 0.3764, 0.6366, 0.045], ["Si", 0.6132, 0.3727, 0.0397], ["Si", 0.8751, 0.1319, 0.0395], ["Si", 0.626, 0.8788, 0.0388], ["Si", 0.8666, 0.6182, 0.0481], ["Si", 0.0261, 0.2351, 0.9957], ["Si", 0.2324, 0.024, 0.9966], ["Si", 0.0008, 0.7237, 0.0039], ["Si", 0.2338, 0.5361, 0.0027], ["Si", 0.5094, 0.2172, 0.9964], ["Si", 0.7348, 0.0247, 0.9947], ["Si", 0.5157, 0.7317, 0.9964], ["Si", 0.7229, 0.5234, 0.0013], ["O", 0.608, 0.942, 0.8852], ["Y", 0.2399, 0.2075, 0.5431], ["O", 0.5084, 0.6903, 0.6764], ["O", 0.7674, 0.2051, 0.8724], ["Y", 0.9822, 0.7123, 0.5007], ["Y", 0.666, 0.1628, 0.6937], ["Y", 0.3483, 0.0871, 0.7571], ["O", 0.8645, 0.443, 0.8742], ["Y", 0.6581, 0.8394, 0.786], ["O", 0.3977, 0.8415, 0.6157], ["O", 0.127, 0.1358, 0.4571], ["Y", 0.7516, 0.9615, 0.4996], ["O", 0.8119, 0.7816, 0.8783], ["Y", 0.1027, 0.5484, 0.8325], ["O", 0.7993, 0.7767, 0.4746], ["O", 0.1046, 0.139, 0.7404], ["Y", 0.9052, 0.3714, 0.542], ["Al", 0.9045, 0.9233, 0.6752], ["Y", 0.6358, 0.6351, 0.5327], ["Y", 0.415, 0.6423, 0.6132], ["O", 0.7576, 0.7252, 0.7422], ["O", 0.4619, 0.7633, 0.9481], ["O", 0.4564, 0.1337, 0.8391], ["O", 0.3113, 0.049, 0.6874], ["O", 0.2943, 0.2699, 0.7852], ["O", 0.2407, 0.0172, 0.5632], ["O", 0.9756, 0.456, 0.6064], ["O", 0.1396, 0.1397, 0.982], ["Y", 0.9827, 0.265, 0.8708], ["Y", 0.1776, 0.4147, 0.6325], ["O", 0.8419, 0.6016, 0.5446], ["O", 0.9761, 0.9594, 0.4866], ["O", 0.6811, 0.454, 0.6988], ["O", 0.983, 0.0922, 0.8344], ["O", 0.4267, 0.6833, 0.5414], ["O", 0.2648, 0.5187, 0.581], ["O", 0.2275, 0.2274, 0.6217], ["Y", 0.6446, 0.1855, 0.8087], ["O", 0.0217, 0.5089, 0.4891], ["O", 0.5342, 0.0532, 0.5728], ["O", 0.8107, 0.8139, 0.6447], ["O", 0.5528, 0.9893, 0.4874], ["O", 0.0686, 0.6696, 0.8917], ["O", 0.2899, 0.5187, 0.954], ["Y", 0.0237, 0.0006, 0.5649], ["O", 0.4457, 0.2449, 0.9494], ["Y", 0.4425, 0.0231, 0.903], ["Y", 0.8791, 0.3927, 0.6679], ["Y", 0.9736, 0.5086, 0.9323], ["O", 0.3076, 0.4979, 0.6822], ["O", 0.0367, 0.216, 0.5502], ["O", 0.4857, 0.9171, 0.7591], ["O", 0.5016, 0.2751, 0.6606], ["O", 0.6322, 0.6279, 0.4532], ["Y", 0.5576, 0.1975, 0.522], ["O", 0.0607, 0.3258, 0.6847], ["O", 0.9275, 0.7264, 0.9579], ["O", 0.755, 0.2657, 0.6402], ["Y", 0.4117, 0.8968, 0.5468], ["Y", 0.6974, 0.6515, 0.6825], ["O", 0.1956, 0.6999, 0.4808], ["O", 0.3751, 0.1198, 0.494], ["O", 0.9323, 0.6046, 0.7987], ["O", 0.9071, 0.5946, 0.6775], ["Y", 0.354, 0.8021, 0.8016], ["O", 0.8068, 0.2493, 0.7636], ["O", 0.605, 0.5677, 0.6015], ["Y", 0.2715, 0.3364, 0.9235], ["Y", 0.4119, 0.1251, 0.626], ["Al", 0.3379, 0.2433, 0.8385], ["Y", 0.6851, 0.384, 0.8985], ["O", 0.4861, 0.4785, 0.488], ["O", 0.7062, 0.3359, 0.5476], ["O", 0.0097, 0.9866, 0.6373], ["O", 0.2918, 0.6364, 0.8456], ["O", 0.2402, 0.963, 0.796], ["O", 0.2975, 0.9752, 0.9536], ["Y", 0.4944, 0.3972, 0.7174], ["Y", 0.9219, 0.6632, 0.6041], ["O", 0.5671, 0.0107, 0.6624], ["O", 0.3478, 0.8859, 0.4663], ["O", 0.637, 0.3909, 0.8236], ["O", 0.3219, 0.8776, 0.8734], ["O", 0.6183, 0.1191, 0.9823], ["Y", 0.1287, 0.3344, 0.7531], ["Y", 0.8248, 0.4366, 0.8009], ["O", 0.0196, 0.7857, 0.5625], ["O", 0.2973, 0.7493, 0.7323], ["O", 0.2503, 0.3369, 0.4833], ["O", 0.8708, 0.3578, 0.4586], ["Y", 0.81, 0.9996, 0.8793], ["O", 0.6301, 0.635, 0.9848], ["Y", 0.9227, 0.0713, 0.7646], ["O", 0.7247, 0.1674, 0.4768], ["Y", 0.969, 0.6874, 0.7375], ["O", 0.6408, 0.8258, 0.5497], ["O", 0.1112, 0.6221, 0.9884], ["O", 0.543, 0.7274, 0.828], ["Y", 0.2766, 0.7146, 0.9103], ["O", 0.4155, 0.5309, 0.7627], ["O", 0.2252, 0.181, 0.8754], ["Y", 0.6245, 0.7409, 0.8968], ["Y", 0.6051, 0.3656, 0.6065], ["O", 0.1128, 0.4221, 0.8899], ["O", 0.4396, 0.2807, 0.5705], ["O", 0.1488, 0.5477, 0.7556], ["Y", 0.4748, 0.5251, 0.8324], ["O", 0.0116, 0.9244, 0.8975], ["O", 0.8192, 0.0112, 0.5614], ["O", 0.752, 0.0059, 0.8036], ["O", 0.7967, 0.9831, 0.9507], ["Al", 0.9538, 0.7802, 0.9047], ["Y", 0.4225, 0.8655, 0.6883], ["Y", 0.6805, 0.9423, 0.6045], ["O", 0.5785, 0.5478, 0.8923], ["Al", 0.2922, 0.5894, 0.7308], ["O", 0.7824, 0.4668, 0.9575], ["Y", 0.1521, 0.0001, 0.8571], ["Y", 0.1247, 0.1175, 0.6713], ["O", 0.376, 0.3759, 0.8665], ["Y", 0.3015, 0.5394, 0.5129], ["O", 0.5332, 0.2116, 0.7478], ["O", 0.0172, 0.3632, 0.8089], ["O", 0.9912, 0.2989, 0.9495], ["O", 0.9812, 0.8781, 0.723], ["O", 0.8262, 0.047, 0.6989]]}, "definitions": "The barrier for holes is the channel's valence edge less the insulator's, and that for electrons is the insulator's conduction edge less the channel's. By our own rule, the glass's valence edge passes over one filled level for every 20 anions, which in oxides usually puts it 0.2 to 0.7 eV under the highest, and with nitrogen can put it further. Its conduction edge passes over up to as many empty levels that are spread over fewer than ten atoms.", "run_times": ["r²SCAN and HSE06 on the channel's crystal in our DFT code (8 atoms): 26 s on 16 vCPUs (Intel Xeon).", "melt, quench and vibrations of the glass with PET-MAD, 6 runs (100 atoms): 1,407 to 1,757 s each on 4 vCPUs (AMD EPYC).", "r²SCAN relaxation of the glass in our DFT code, 6 runs (100 atoms): 154 to 314 s each on 16 vCPUs (AMD EPYC).", "levels of the glass in our DFT code, once with HSE06 and twice with dielectric-dependent PBE0, 6 runs (100 atoms): 286 to 358 s each on 16 vCPUs (AMD EPYC, Intel Xeon).", "melt and quench of the insulator on the channel with PET-MAD, 10 runs (214 atoms): 982 to 1,627 s each on 16 vCPUs (AMD EPYC).", "r²SCAN relaxation of the stack in our DFT code, 10 runs (214 atoms): 129 to 300 s each on 16 vCPUs (AMD EPYC, Intel Xeon)."]}